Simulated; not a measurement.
{"series": "Loss of Me from SbMeₙ as a radical, in the gas", "what_changes": "the number of ligands, n", "about": "These values are gathered from the members' own records, and the series may have further members that aren't given here. A pair of members is compared in the methods that have both. The methods disagree on it if two put it in opposite orders, each by more than any stated margin, and it's otherwise too close to tell if one is within that margin. Signs are counted likewise. A percentage is null where the mean size is within the margin. Agreement between methods doesn't show that they're right.", "quantities": [{"quantity": "the reaction's enthalpy at 298 K, in kJ/mol", "methods_and_checks": ["Single points, in Gaussian bases, on PBE0-D3(BJ) structures, with shared vibrational and spin–orbit terms. CCSD(T) is in a triple-zeta basis, with MP2's correction to quadruple zeta. A member may never have been made. The check that follows covers only the members that are marked as within it. On 36 measured main-group bond enthalpies (nearly all to H, halogens or alkyls, and none of them to Ga or In), ωB97M-V is off by a mean of 10 kJ/mol (3.1%), and passes the marks that were set beforehand."], "members": [{"member": "SbMe3", "note": "It's within the check.", "ωB97M-V": 249.1, "PBE0-D3(BJ)": 244.5, "r²SCAN-D4": 228.2, "ωB97M(2)": 255.4, "CCSD(T)": 248.5}, {"member": "SbMe2", "note": "It's within the check.", "ωB97M-V": 225.6, "PBE0-D3(BJ)": 222.4, "r²SCAN-D4": 207.4, "ωB97M(2)": 228.0, "CCSD(T)": 219.4}, {"member": "SbMe", "note": "It's within the check.", "ωB97M-V": 209.7, "PBE0-D3(BJ)": 209.3, "r²SCAN-D4": 197.3, "ωB97M(2)": 208.7, "CCSD(T)": 198.4}], "agreement": {"margin": 4.0, "all methods": {"on_each_member's_sign": {"agree": 3, "disagree": 0}, "on_each_pair's_order": {"agree": 3, "disagree": 0}}, "PBE0-D3(BJ) against ωB97M-V": {"on_each_member's_sign": {"agree": 3, "disagree": 0}, "on_each_pair's_order": {"agree": 3, "disagree": 0}, "mean_difference": -2.73, "mean_absolute_difference_as_percent_of_the_mean_size": 1.2, "mean_absolute_difference_in_changes_between_members_as_percent_of_their_mean_size": 10.7}, "r²SCAN-D4 against ωB97M-V": {"on_each_member's_sign": {"agree": 3, "disagree": 0}, "on_each_pair's_order": {"agree": 3, "disagree": 0}, "mean_difference": -17.2, "mean_absolute_difference_as_percent_of_the_mean_size": 7.5, "mean_absolute_difference_in_changes_between_members_as_percent_of_their_mean_size": 21.6}, "ωB97M(2) against ωB97M-V": {"on_each_member's_sign": {"agree": 3, "disagree": 0}, "on_each_pair's_order": {"agree": 3, "disagree": 0}, "mean_difference": 2.57, "mean_absolute_difference_as_percent_of_the_mean_size": 1.4, "mean_absolute_difference_in_changes_between_members_as_percent_of_their_mean_size": 18.5}, "CCSD(T) against ωB97M-V": {"on_each_member's_sign": {"agree": 3, "disagree": 0}, "on_each_pair's_order": {"agree": 3, "disagree": 0}, "mean_difference": -6.03, "mean_absolute_difference_as_percent_of_the_mean_size": 2.6, "mean_absolute_difference_in_changes_between_members_as_percent_of_their_mean_size": 27.2}}}, {"quantity": "the length of the bond that breaks, in Å", "methods_and_checks": ["Relaxed in PBE0-D3(BJ), in the DFT code. On 33 measured gas-phase bond lengths, PBE0-D3(BJ) is off by a mean of 0.009 Å (0.5%), and passes the marks that were set beforehand."], "members": [{"member": "SbMe3", "PBE0-D3(BJ)": 2.156}, {"member": "SbMe2", "PBE0-D3(BJ)": 2.16}, {"member": "SbMe", "PBE0-D3(BJ)": 2.163}]}]}